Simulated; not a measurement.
{"formula": "CaY7", "space_group": "Fm-3m", "property": "plasma frequency and Fermi velocity", "method": {"name": "r²SCAN", "program": "The DFT code and BoltzTraP2 26.3.1", "known_error": "In our tests on 28 metals, its plasma frequencies missed the measured ones by 13% in the median and were mostly too high, most of all in the magnets Fe and FeSn, at 1.7 and 2.6 times the measured."}, "notes": ["BoltzTraP2 interpolated the bands from 2480 irreducible k-points. The sums over the Fermi surface are at 300 K, without spin–orbit coupling, averaged over magnetic domains. The plasma frequency is Drude's, unscreened. All electrons are taken to have one mean free path λ, which isn't calculated. Correlations that make electrons heavier are left out.", "These are the figures of the magnetic order that is given, and can change much with that order.", "The remaining notes are on the crystal's structure and ground state.", "r²SCAN can give a metal moments that are too large, or that the real one lacks, and can choose the wrong order."], "caution": "The crystal's structure or ground state is in some doubt; see the notes after the results.", "structure": {"cell": {"a": 10.357}, "sites": [["Ca", "4a", 0, 0, 0], ["Y", "4b", 0.5, 0.5, 0.5], ["Y", "24d", 0, 0.25, 0.25]], "relaxed_in": "r²SCAN", "starting_structure": "a calculated one from the Alexandria database"}, "values": {"plasma_frequency_eV": 1.93, "rms_fermi_velocity_1e5_m_per_s": 2.25, "resistivity_times_mean_free_path_1e-16_ohm_m2": 31.3}, "ground_state": {"method": "r²SCAN", "program": "dft", "energy_above_hull_meV_per_atom": 97, "magnetic_order": "antiferromagnetic"}, "notes_on_the_results": {"notes": ["On their own k-mesh, these sums have 0.98 states per eV and atom at the Fermi level.", "The remaining notes are on the crystal's structure and ground state.", "In its magnetic order, a distortion strains the crystal by up to 1.1%, which is averaged out in the structure that is given."]}, "run_times": {"this_property": ["r²SCAN single point with band energies, 15 runs (16 atoms, 256 k-points, spin-polarised): from 37 s (bands at 28 k-points) to 5.6 min (bands at 620 k-points) on 16 vCPUs, summing to 37 min.", "BoltzTraP2, band interpolation and Boltzmann transport, 6 runs (16 atoms): from 6 s (26 bands, 28 irreducible k-points) to 51 s (28 bands, 2,480 irreducible k-points) on 4 vCPUs, summing to 96 s.", "Together these used 10 vCPU-hours."]}}